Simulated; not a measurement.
{"formula": "Lu4Zr3O12", "space_group": "P-1", "property": "orbital make-up of the electronic states", "method": {"name": "r²SCAN, with Löwdin's projections of the states", "program": "our DFT code", "known_error": "In our tests on 61 crystals, our DFT code and VASP agreed within 0.05 eV on a centre and 1 point on a share nine times in ten, but another choice of orbitals often changes a share by 10 to 60% of itself, and typically moves a centre by 0.1 eV, or by 0.3 for an early metal's d and 0.7 for a metal's p."}, "notes": ["Our DFT code projects the states on free atoms' orbitals, made orthogonal by Löwdin's method, and our own script averages over energy, so counts and shares are approximate.", "A shell's centre is the mean energy of the middle 80% of its filled states, over all its element's atoms, and its marks are the means around their 10% and 90% points. Its count includes its share of the bonds, so a formally empty shell has one too.", "What a shell has below the lowest energy that is counted, as in the 2s bands of N, O and F, is left out, so its count can be short.", "Energies are from the valence-band top, and states are counted down to −12 eV. A shell may have gaps between its marks, so its centre is a mean and needn't be a level. Weight in a distant band can pull a mark far out, and the centre too.", "The shares of the highest filled and the lowest empty state are means over any states that are degenerate with them. Those within 0.3 eV can differ, since a flatter band nearby can outweigh that state.", "The rest of the states lies in shells that aren't named, such as most elements' outer s, or in no orbital, as between the atoms. Most metals' empty p shells aren't projected on, so their neighbours' counts and shares take in part of that weight.", "The d shell of Lu is wide enough to take in part of the neighbours' states, so its weight in the filled states can be too high.", "r²SCAN puts Lu's filled 4f levels too high, so their centre is too shallow, and their share of the highest filled states can be too high.", "These states are calculated without spin–orbit coupling, which would split Lu 4f.", "The remaining notes are on the crystal's structure and ground state.", "The gap in r²SCAN is typically 20 to 30% too narrow, by our tests."], "values": {"filled_shells": {"Lu 5d": {"electrons_per_atom": 1.2, "centre_eV": -2.74, "lower_mark_eV": -4.0, "upper_mark_eV": -1.0}, "Lu 4f": {"electrons_per_atom": 14.0, "centre_eV": -1.52, "lower_mark_eV": -2.0, "upper_mark_eV": -1.0}, "Zr 4d": {"electrons_per_atom": 1.7, "centre_eV": -3.16, "lower_mark_eV": -4.1, "upper_mark_eV": -1.3}, "O 2p": {"electrons_per_atom": 4.9, "centre_eV": -2.14, "lower_mark_eV": -3.8, "upper_mark_eV": -0.5}}, "shares_within_0.3_eV_of_the_valence_band_top_percent": {"O 2p": 77, "Lu 4f": 19, "Lu 5d": 2, "Zr 4d": 1, "the rest": 2}, "shares_within_0.3_eV_of_the_conduction_band_bottom_percent": {"Zr 4d": 72, "Lu 5d": 11, "O 2p": 11, "the rest": 6}, "shares_of_the_highest_filled_state_percent": {"O 2p": 75, "Lu 4f": 21, "Lu 5d": 2, "Zr 4d": 1, "the rest": 2}, "shares_of_the_lowest_empty_state_percent": {"Zr 4d": 74, "Lu 5d": 10, "O 2p": 9, "the rest": 7}}, "structure": {"cell": {"a": 6.292, "b": 6.35, "c": 12.623, "alpha": 99.37, "beta": 99.32, "gamma": 99.41}, "sites": [["Lu", "2i", 0.1103, 0.1357, 0.403], ["Lu", "2i", 0.1888, 0.3908, 0.6817], ["Lu", "2i", 0.2001, 0.389, 0.1814], ["Lu", "2i", 0.3588, 0.6901, 0.9466], ["Zr", "2i", 0.1087, 0.1436, 0.9059], ["Zr", "2i", 0.3545, 0.6778, 0.4462], ["Zr", "2i", 0.4931, 0.9944, 0.7481], ["O", "2i", 0.0695, 0.8297, 0.9623], ["O", "2i", 0.0717, 0.4174, 0.8415], ["O", "2i", 0.0868, 0.8198, 0.4624], ["O", "2i", 0.0883, 0.4303, 0.3417], ["O", "2i", 0.179, 0.058, 0.7141], ["O", "2i", 0.1817, 0.0413, 0.2044], ["O", "2i", 0.3154, 0.4108, 0.0318], ["O", "2i", 0.3257, 0.425, 0.5353], ["O", "2i", 0.4214, 0.6909, 0.2897], ["O", "2i", 0.4245, 0.6806, 0.7787], ["O", "2i", 0.4281, 0.0808, 0.9075], ["O", "2i", 0.4613, 0.1023, 0.4114]], "relaxed_in": "r²SCAN", "starting_structure": "a calculated one from the Materials Project"}, "ground_state": {"method": "r²SCAN", "program": "our DFT code", "energy_above_hull_meV_per_atom": 0, "magnetic_order": "none"}, "run_times": {"this_property": ["Our DFT code, r²SCAN single point with density of states (38 atoms, 48 k-points, 405-point k-mesh for the density of states): 4.4 min on 16 vCPUs (AMD EPYC)."]}}